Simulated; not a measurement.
{"material": "amorphous SiO₂/largely crystalline HfO₂ with an oxide layer of 50% Ga and 50% Lu", "family": "dipole layers between amorphous silica and largely crystalline hafnia", "design": {"dopant": "Ga", "codopant": "Lu", "share": 50}, "added_cations_1e14_per_cm2": {"Ga": 3.63, "Lu": 3.63}, "method": "Learned potentials made this structure. NEP89 quenched the two films, and PET-MAD relaxed them, and then, with every mass set to 25 u, melted the middle of the stack at 5000 K, held it at 3200 K for 4.5 ps, cooled it to 1400 K in 9 ps and then to 100 K, and relaxed it. r²SCAN at 500 eV (PAW, Γ point, dipole correction) then relaxed it for up to 12 steps, towards 0.12 eV/Å. Atoms tagged 0 stayed where the potentials put them, and those tagged 2 moved as one body. The undoped stacks' and crystalline oxides' values were calculated beforehand in the DFT code, with the same PAW files. A threshold shift is the vacuum step of a blank, which is the same stack with a layer of HfO₂, less this stack's.", "check_against_measurements": "This method missed its check: for six elements, differences between mean shifts were 0.32 V off, where 0.25 was allowed and predicting no change gives 0.44. That supports a large change's direction, and not its size. The other quantities are unchecked. No measured shift was compared for Ga. No measured shift was compared for Lu.", "limits": "There is no silicon channel, gate metal or fixed charge, and the layer was put at the interface by hand. The potentials have no explicit long-range electrostatics. PET-MAD's energies favour large dipoles more than r²SCAN's do, so it probably exaggerates differences between layers. The slab's free faces can set its gap. The melt's height is fixed by an assumed volume for each oxide, which the added thickness mostly repeats.", "note": "This is one small glass. Its step scatters from glass to glass by 0.6 to 1.2 V, depending on the layer, so only the mean of many is a prediction. A state's shares are as the DFT code divides it among the atoms, and another division would give other shares.", "zero_of_the_shifts": "The blank only adds HfO₂ to HfO₂, which should shift nothing, yet its vacuum step lies 0.26 ± 0.05 V from that of the stack with no layer, for an unknown cause. So the zero of these shifts is unsure by about that much, and those from the blank were mostly more negative than the measured ones.", "threshold_shift_of_all_cells_V": {"mean": 0.022, "standard_error": 0.071, "cells": 127, "mean_from_the_stack_with_no_layer": 0.288}, "r2SCAN": {"vacuum_step_hafnia_less_silica_eV": -0.828, "slab_gap_eV": 3.163, "highest_filled_state_shares": {"Si": 0.0, "O": 0.95, "Hf": 0.05, "Ga": 0.0, "Lu": 0.0}, "lowest_empty_state_shares": {"Si": 0.47, "O": 0.52, "Hf": 0.0, "Ga": 0.0, "Lu": 0.0}, "threshold_shift_V": -0.967, "largest_force_left_eV_per_angstrom": 0.089, "dopants": {"Ga": {"effective_coordination_number": 4.49, "oxygen_bond_angstrom": 1.902, "share_of_its_oxygens_on_Si": 0.18, "share_of_its_oxygens_on_Hf": 0.82}, "Lu": {"effective_coordination_number": 5.12, "oxygen_bond_angstrom": 2.202, "share_of_its_oxygens_on_Si": 0.56, "share_of_its_oxygens_on_Hf": 0.56}}, "Si_O_Si_bridges": 41, "oxygens_on_one_Si": 14, "O_O_bonds": 0}, "structure_from_the_learned_potentials": {"cell_angstrom": [10.5, 10.5, 29.0], "elements": "Si O O Si O O Si O O O O O O O O O O O Si Si O Si O O O O Si Si O O Si O O Si Si O Si O Si Si O O O O Si Si O O O O O O O Si Si O O O Si Si Si O O Si O O O Si O O O Si O O O O Hf O O O O Hf O O O O Hf O O O O O O Hf O Hf O O Hf O O O O Hf Hf Hf Hf Hf O Hf Hf Hf Hf O Hf Hf Hf O Hf O O O O Hf O Hf O O O O O O O O O O Hf O O Hf O Hf O O Ga O O O O Ga O O O Lu O O Lu O O O Lu Lu Ga Ga", "tags": "00100110100011011001000010011011101100100111100001101101110010010111010111121121111211222212122221221222112121112122112211122111221212221122211211111111111111111111", "positions_angstrom": [[9.808, 4.388, 6.228], [6.827, 3.411, 8.022], [8.245, 4.922, 11.884], [0.954, 9.727, 6.675], [6.502, 7.398, 5.679], [6.056, 4.8, 10.146], [3.038, 4.504, 9.486], [2.878, 5.903, 8.584], [8.355, 7.98, 9.971], [0.759, 0.532, 5.69], [5.803, 4.938, 6.231], [9.678, 7.114, 7.683], [5.875, 6.108, 12.308], [2.5, 9.839, 11.26], [9.866, 4.404, 7.843], [3.934, 8.097, 10.026], [1.66, 3.594, 15.262], [4.779, 7.23, 7.516], [6.358, 0.833, 6.663], [8.183, 0.82, 12.984], [8.28, 4.0, 5.834], [10.03, 7.358, 6.12], [0.396, 3.266, 5.735], [7.738, 0.859, 7.562], [6.051, 2.155, 10.221], [0.888, 8.255, 5.994], [6.811, 3.658, 6.425], [9.06, 9.329, 10.736], [6.413, 1.065, 12.812], [4.859, 0.7, 7.38], [0.027, 4.441, 9.361], [4.781, 8.808, 12.34], [5.319, 3.508, 12.34], [3.263, 0.778, 7.814], [5.84, 3.453, 9.272], [3.618, 5.039, 10.947], [3.914, 7.117, 8.86], [10.159, 9.804, 7.697], [5.57, 1.997, 11.783], [6.037, 6.415, 6.875], [4.265, 3.652, 8.841], [10.419, 3.854, 12.738], [4.165, 1.229, 11.79], [1.596, 3.838, 9.354], [5.169, 4.902, 11.523], [0.844, 1.93, 6.54], [7.196, 6.24, 8.033], [6.655, 10.052, 5.682], [10.175, 5.834, 5.553], [1.676, 1.774, 11.86], [0.103, 5.814, 10.18], [2.39, 1.992, 7.103], [10.412, 8.71, 11.291], [2.769, 0.906, 11.038], [7.415, 8.677, 6.077], [8.296, 9.982, 12.024], [9.595, 3.402, 10.196], [3.051, 1.033, 9.416], [9.21, 0.554, 8.209], [8.287, 7.394, 8.452], [9.158, 3.576, 11.749], [6.299, 2.237, 5.819], [8.869, 8.301, 5.432], [3.412, 8.564, 11.595], [10.222, 1.77, 7.74], [8.298, 7.163, 13.108], [8.324, 2.245, 12.098], [7.387, 5.827, 12.934], [7.6, 8.695, 7.719], [9.061, 0.146, 9.752], [2.43, 9.941, 7.343], [2.97, 0.06, 15.379], [5.326, 0.436, 17.569], [2.397, 7.473, 12.233], [4.41, 0.896, 15.08], [6.174, 8.826, 23.556], [9.444, 9.17, 18.309], [1.742, 0.88, 14.792], [2.676, 8.828, 23.558], [4.814, 2.669, 18.592], [2.233, 7.364, 16.485], [0.221, 6.971, 16.246], [2.358, 7.468, 19.325], [4.42, 6.423, 21.554], [8.902, 6.33, 15.786], [6.06, 5.633, 19.889], [4.419, 2.425, 23.13], [9.672, 6.387, 23.515], [0.922, 9.148, 21.745], [2.672, 3.574, 23.568], [9.626, 3.346, 15.89], [6.17, 1.132, 23.501], [2.775, 0.13, 19.839], [2.673, 10.263, 22.025], [0.914, 1.177, 21.545], [6.174, 10.263, 22.028], [4.418, 1.172, 21.544], [9.876, 8.803, 16.222], [9.674, 10.267, 22.031], [9.674, 8.83, 23.563], [10.13, 7.196, 18.364], [4.423, 9.146, 21.739], [7.923, 1.176, 21.549], [4.424, 7.679, 23.135], [0.932, 0.853, 19.207], [0.9, 2.315, 13.646], [0.92, 2.425, 23.135], [6.289, 9.203, 17.721], [6.167, 3.574, 23.558], [0.924, 6.012, 19.354], [7.934, 6.086, 19.316], [8.028, 4.499, 15.952], [7.925, 7.679, 23.136], [9.671, 5.15, 19.931], [6.17, 5.014, 22.034], [2.671, 5.014, 22.041], [4.257, 6.571, 19.412], [3.294, 9.203, 14.517], [0.923, 7.681, 23.14], [9.67, 1.134, 23.506], [6.065, 10.16, 19.875], [7.683, 7.984, 18.678], [1.939, 2.694, 18.402], [9.672, 5.017, 22.041], [7.926, 6.425, 21.553], [2.957, 5.097, 15.954], [9.724, 10.448, 19.867], [7.59, 4.946, 17.795], [7.923, 3.899, 21.748], [7.926, 9.148, 21.743], [2.719, 4.994, 19.956], [2.673, 6.386, 23.511], [2.924, 10.262, 16.946], [2.668, 1.132, 23.496], [0.922, 3.9, 21.753], [6.176, 6.383, 23.506], [5.289, 2.143, 16.474], [0.947, 9.553, 18.318], [4.418, 3.896, 21.743], [7.92, 2.428, 23.135], [9.67, 3.576, 23.567], [4.594, 0.832, 19.451], [4.571, 8.206, 18.307], [0.918, 6.428, 21.557], [3.376, 3.779, 18.689], [9.668, 1.25, 13.861], [1.03, 5.122, 17.398], [8.034, 10.273, 17.389], [0.719, 7.03, 14.267], [2.587, 8.664, 17.821], [7.102, 5.023, 14.295], [3.902, 5.369, 17.825], [7.139, 2.52, 16.024], [8.898, 1.216, 15.986], [3.562, 6.085, 14.458], [7.732, 10.44, 14.424], [0.103, 6.835, 12.034], [4.305, 3.688, 15.955], [10.423, 1.542, 17.549], [6.288, 8.636, 15.764], [5.49, 9.844, 13.98], [8.218, 8.315, 14.911], [2.534, 7.54, 14.157], [0.718, 3.196, 16.919]]}, "structure_after_r2SCAN": {"cell_angstrom": [10.5, 10.5, 29.0], "elements": "Si O O Si O O Si O O O O O O O O O O O Si Si O Si O O O O Si Si O O Si O O Si Si O Si O Si Si O O O O Si Si O O O O O O O Si Si O O O Si Si Si O O Si O O O Si O O O Si O O O O Hf O O O O Hf O O O O Hf O O O O O O Hf O Hf O O Hf O O O O Hf Hf Hf Hf Hf O Hf Hf Hf Hf O Hf Hf Hf O Hf O O O O Hf O Hf O O O O O O O O O O Hf O O Hf O Hf O O Ga O O O O Ga O O O Lu O O Lu O O O Lu Lu Ga Ga", "tags": "00100110100011011001000010011011101100100111100001101101110010010111010111121121111211222212122221221222112121112122112211122111221212221122211211111111111111111111", "positions_angstrom": [[9.808, 4.388, 6.228], [6.827, 3.411, 8.022], [8.143, 4.7, 11.711], [0.954, 9.727, 6.675], [6.502, 7.398, 5.679], [5.993, 4.822, 10.131], [3.03, 4.498, 9.47], [2.878, 5.903, 8.584], [8.358, 7.932, 9.969], [0.759, 0.532, 5.69], [5.803, 4.938, 6.231], [9.678, 7.114, 7.683], [5.888, 6.051, 12.308], [2.463, 9.83, 11.288], [9.866, 4.404, 7.843], [3.874, 8.145, 9.978], [1.706, 3.372, 15.133], [4.779, 7.23, 7.516], [6.358, 0.833, 6.663], [8.124, 0.668, 12.919], [8.28, 4.0, 5.834], [10.03, 7.358, 6.12], [0.396, 3.266, 5.735], [7.738, 0.859, 7.562], [6.054, 2.16, 10.225], [0.888, 8.255, 5.994], [6.811, 3.658, 6.425], [9.029, 9.289, 10.704], [6.38, 1.03, 12.846], [4.859, 0.7, 7.38], [0.034, 4.37, 9.346], [4.781, 8.75, 12.256], [5.277, 3.477, 12.326], [3.263, 0.778, 7.814], [5.837, 3.459, 9.275], [3.569, 5.01, 10.953], [3.914, 7.117, 8.86], [10.159, 9.804, 7.697], [5.562, 1.969, 11.783], [6.037, 6.415, 6.875], [4.265, 3.652, 8.841], [10.3, 3.681, 12.734], [4.165, 1.191, 11.762], [1.606, 3.805, 9.313], [5.119, 4.878, 11.526], [0.844, 1.93, 6.54], [7.196, 6.24, 8.033], [6.655, 10.052, 5.682], [10.175, 5.834, 5.553], [1.671, 1.761, 11.828], [0.074, 5.736, 10.174], [2.39, 1.992, 7.103], [10.391, 8.722, 11.291], [2.765, 0.884, 11.026], [7.415, 8.677, 6.077], [8.138, 9.85, 11.932], [9.654, 3.265, 10.14], [3.049, 1.01, 9.411], [9.21, 0.554, 8.209], [8.287, 7.394, 8.452], [9.118, 3.398, 11.662], [6.299, 2.237, 5.819], [8.869, 8.301, 5.432], [3.379, 8.548, 11.559], [10.222, 1.77, 7.74], [8.375, 6.934, 12.99], [8.305, 2.049, 11.967], [7.41, 5.634, 12.813], [7.6, 8.695, 7.719], [9.053, 0.117, 9.742], [2.43, 9.941, 7.343], [2.905, -0.126, 15.305], [5.334, 0.152, 17.391], [2.388, 7.422, 12.165], [4.326, 0.726, 15.008], [6.154, 8.469, 23.378], [9.401, 8.841, 18.179], [1.642, 0.669, 14.744], [2.656, 8.472, 23.38], [4.838, 2.378, 18.459], [2.262, 7.103, 16.317], [0.226, 6.706, 16.127], [2.341, 7.155, 19.164], [4.4, 6.066, 21.376], [8.941, 6.04, 15.643], [6.046, 5.296, 19.704], [4.399, 2.068, 22.952], [9.652, 6.03, 23.337], [0.902, 8.791, 21.567], [2.652, 3.217, 23.389], [9.698, 3.048, 15.713], [6.15, 0.775, 23.323], [2.759, -0.222, 19.674], [2.653, 9.906, 21.846], [0.895, 0.82, 21.367], [6.154, 9.906, 21.85], [4.398, 0.816, 21.366], [9.851, 8.52, 16.103], [9.654, 9.91, 21.853], [9.654, 8.474, 23.384], [10.103, 6.879, 18.238], [4.403, 8.789, 21.561], [7.903, 0.819, 21.37], [4.404, 7.322, 22.956], [0.922, 0.514, 19.045], [0.825, 2.167, 13.607], [0.9, 2.068, 22.957], [6.267, 8.909, 17.586], [6.147, 3.217, 23.379], [0.908, 5.698, 19.212], [7.923, 5.744, 19.146], [8.089, 4.201, 15.773], [7.905, 7.322, 22.957], [9.658, 4.803, 19.758], [6.151, 4.657, 21.856], [2.651, 4.658, 21.862], [4.252, 6.274, 19.257], [3.268, 9.024, 14.449], [0.903, 7.324, 22.962], [9.65, 0.778, 23.327], [6.02, 9.832, 19.694], [7.642, 7.647, 18.51], [1.999, 2.371, 18.219], [9.652, 4.66, 21.863], [7.906, 6.068, 21.374], [3.002, 4.854, 15.78], [9.711, 10.116, 19.71], [7.601, 4.639, 17.599], [7.903, 3.542, 21.57], [7.906, 8.791, 21.564], [2.711, 4.678, 19.78], [2.653, 6.029, 23.333], [2.88, 10.042, 16.876], [2.648, 0.775, 23.318], [0.902, 3.544, 21.575], [6.156, 6.027, 23.327], [5.316, 1.921, 16.377], [0.905, 9.223, 18.151], [4.398, 3.54, 21.564], [7.901, 2.071, 22.956], [9.65, 3.219, 23.389], [4.559, 0.514, 19.262], [4.544, 7.923, 18.161], [0.898, 6.071, 21.379], [3.403, 3.495, 18.513], [9.6, 1.046, 13.761], [1.049, 4.846, 17.25], [8.013, 9.973, 17.267], [0.726, 6.822, 14.158], [2.58, 8.387, 17.694], [7.152, 4.786, 14.151], [3.912, 5.093, 17.668], [7.17, 2.246, 15.891], [8.898, 0.917, 15.89], [3.556, 5.852, 14.264], [7.698, 10.194, 14.335], [0.101, 6.812, 11.983], [4.376, 3.471, 15.799], [10.406, 1.291, 17.451], [6.252, 8.359, 15.63], [5.471, 9.698, 13.939], [8.194, 8.051, 14.818], [2.546, 7.348, 14.094], [0.755, 2.917, 16.8]]}, "run_times": ["melt and quench of 2 cells with the learned potential PET-MAD, 64 runs (164 atoms): 2,019 to 6,539 s each on 4 vCPUs (AMD EPYC, Intel Xeon).", "r²SCAN relaxation, 128 runs (164 atoms): 152 to 1,283 s each on 16 vCPUs (AMD EPYC, Intel Xeon).", "HSE06 single point, 3 runs (164 atoms): 629 to 732 s each on 16 vCPUs (AMD EPYC)."]}